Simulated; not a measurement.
{"property": "core-level binding energies and their shifts (XPS)", "surface": "Mo(110), with half a layer of O in threefold hollows (2×1)", "species": "SiH3(NSi2H6) (trisilylamine), adsorbed whole. 2 of its H are each bonded to 1 Mo of the surface.", "structure_from": "r²SCAN+rVV10 in our DFT code relaxed it, after a search with a learned potential. It's the lowest structure found in which the adsorbate stays whole, but the search also met a lower product of a reaction. In that functional it lies at -1.04 eV from the clean slab and the free adsorbate.", "series": ["Core levels after adsorption of the monoaminosilanes on Mo(110), with half a layer of O in threefold hollows (2×1), changing the amino group", "Core levels after adsorption of SiH3(NSi2H6) on metals with adsorbed O, changing the metal, with its usual cover of O", "Core levels after adsorption of SiH3(NSi2H6) on the metals, nitrides and oxides that meet in selective deposition, changing the surface"], "slab": "The slab was cut from the bulk crystal, with 4 atomic layers. The lowest 2 are held at the bulk's places. Here its cell has 64 Mo, 8 O, 3 Si, 9 H and N in all, on 1.12 nm², which makes 0.89 of the added species per nm². The pattern of O is borrowed from W(110).", "definition": "A binding energy is the energy that takes one electron out of that atom's core shell, with the other electrons relaxed and the nuclei held, as in the main line of an X-ray photoelectron spectrum (XPS). It counts from the Fermi level. For a shift from a gas, the clean face's work function is added. A shift is this line less the other, so that a positive one is a higher binding energy. Its initial-state part is the change in the depth of the shell's Kohn–Sham level without a hole, and its final-state part is the rest, which is negative where the hole is better screened. Satellites, multiplets and vibrations are left out.", "method": "Plane-wave PAW DFT in VASP 6.6.1, in r²SCAN, RPBE and PBEsol, all on that one structure, with a cutoff of 450 eV, real-space projectors, Gaussian smearing of 0.15 eV, a Γ-centred 3×3 mesh, and the Coulomb kernel cut off across the vacuum. The PAW files are Mo_sv, O, Si_GW, H and N_GW. Each energy is the difference of two self-consistent total energies, with and without the hole (ΔSCF). The hole is spherical and has no spin, and the rest of the core is frozen. The runs have no spin. The electron goes to the Fermi level. Our own classical correction, for a charge and its mirror image with the calculated dipole, takes out the repulsion of the hole's periodic images. Charges are Bader's, from critic2, and count the hole's own. They're only a rough guide to a shift, since a hole makes its atom's basin swell, and the border between two atoms of one element moves easily. So a species' gain of Bader electrons overstates what the hole draws from the slab, most of all where its atom is bonded to the surface. A bond here is a distance within about 0.4 Å of the sum of two covalent radii.", "scale": "The calculation gives only differences, so each functional is made to match one measured line of each element, which no shift depends on: Si 2p3/2 at 107.1 eV in SiH4 gas (our estimate from the 107.3 eV that Ozaki et al., 2016 give for Si 2p, which we take for the doublet's centre); N 1s at 405.52 eV in NH3 gas (as given by Jana and Herbert, 2023); Mo 3d5/2 at 227.9 eV from the Fermi level in molybdenum (as given by the X-Ray Data Booklet).", "known_errors": "Our lab check was on faces of metals, clean and with atoms or small molecules. r²SCAN missed 19 measured shifts of the substrate's own top atoms by 0.07 eV on average, or 20% of their mean size (RPBE by 0.06 eV and PBEsol by 0.06 eV), and by 0.1 at most, and had the right sign in 15 of the 15 of 0.2 eV or more. It missed 34 binding energies by 0.20 eV on average, or 0.05% (RPBE by 0.26 eV and PBEsol by 0.27 eV), and by 0.7 at most. In a change of those from one species or surface to another it missed by 0.29 eV, or 23% of the changes' mean size. That met our own marks. It had no case like this one, with such a species on this sort of substrate, so these values' errors may be larger. On the molecules by which we chose the PAW files, r²SCAN's shifts differed on average from those of all-electron PySCF, whose whole core relaxes, by 0.18 eV for Si (7%; 6 molecules; 0.11 eV in the final-state part alone), 0.04 eV for N (1%; 8 molecules; 0.02 eV in the final-state part alone) and 0.17 eV for Mo (3%; 4 molecules; 0.04 eV in the final-state part alone). In tests on Al, Cu or Ru, a line moved by 0.02 eV on average and 0.07 at most with the holes twice as far apart, at the same coverage (6 holes, in PBEsol); by 0.01 eV on average and 0.02 at most with a finer k-mesh (6 holes, in PBEsol); by 0.04 eV on average and 0.14 at most with a cutoff of 600 eV and exact projectors (6 holes, in r²SCAN). At the top of a tall species the holes' distance moved one by 0.11 eV. No thicker slab of a metal was tested. No shift of a surface species from a free molecule was checked against measurements, and such a one also has the error of the face's vacuum level. The lines are for this coverage, and include the field of the species in the other cells. In three PBEsol tests outside metals, a quarter of the coverage moved a line by 0.14 to 0.37 eV, or 14 to 27% of the species' change to the vacuum level. A line also depends on its structure: bonds 0.02 Å shorter moved one molecule's Hf 4f by 0.22 eV.", "substrate": {"about": "Its own lines are of a hole in a supercell of 64 atoms of the bulk crystal, at the slab's calculated lattice. The scales' crystals have lattices of their own, so even a pure metal's line can differ a little from the one that sets its scale.", "binding_energy_eV": {"Mo 3d5/2": {"r²SCAN": 227.9, "RPBE": 227.9, "PBEsol": 227.9}}, "clean_face's_work_function_eV": {"r²SCAN": 5.09, "RPBE": 4.9, "PBEsol": 5.16}, "work_function_with_the_species_in_r²SCAN_eV": 4.34}, "lines": [{"line": "Si 2p3/2", "atom": "Si1", "which_is": "Si in SiH3(NSi2H6), bonded to 3 H and N", "atoms_like_it_with_itself": 1, "bond_lengths_ang": {"H": [1.48, 1.48, 1.48], "N": [1.75]}, "height_over_the_clean_face's_outermost_heavy_atom_ang": 2.8, "binding_energy_eV": {"r²SCAN": 101.29, "RPBE": 101.29, "PBEsol": 101.14}, "shifts": [{"from": "free SiH3(NSi2H6)'s Si bonded to 3 H and N", "eV": {"r²SCAN": -0.78, "RPBE": -0.89, "PBEsol": -0.81}, "initial-state_part_in_r²SCAN_eV": 0.9, "final-state_part_in_r²SCAN_eV": -1.68}], "in_r²SCAN": {"bader_charge_without_and_with_the_hole_e": [2.73, 1.99], "species'_gain_of_bader_electrons_with_the_hole": 0.45, "correction_for_the_hole's_images_already_included_eV": -0.13}}, {"line": "Si 2p3/2", "atom": "Si2", "which_is": "Si in SiH3(NSi2H6), bonded to 3 H and N", "atoms_like_it_with_itself": 2, "bond_lengths_ang": {"H": [1.47, 1.48, 1.54], "N": [1.73]}, "height_over_the_clean_face's_outermost_heavy_atom_ang": 2.2, "binding_energy_eV": {"r²SCAN": 101.06, "RPBE": 101.03, "PBEsol": 100.93}, "shifts": [{"from": "free SiH3(NSi2H6)'s Si bonded to 3 H and N", "eV": {"r²SCAN": -1.0, "RPBE": -1.15, "PBEsol": -1.02}, "initial-state_part_in_r²SCAN_eV": 1.4, "final-state_part_in_r²SCAN_eV": -2.4}], "in_r²SCAN": {"bader_charge_without_and_with_the_hole_e": [2.72, 1.85], "species'_gain_of_bader_electrons_with_the_hole": 0.54, "range_of_the_like_atoms'_initial-state_shifts_from_this_one_eV": [0.0, 0.12], "correction_for_the_hole's_images_already_included_eV": -0.05}}, {"line": "N 1s", "atom": "N3", "which_is": "N in SiH3(NSi2H6), bonded to 3 Si", "atoms_like_it_with_itself": 1, "bond_lengths_ang": {"Si": [1.72, 1.73, 1.75]}, "height_over_the_clean_face's_outermost_heavy_atom_ang": 2.5, "binding_energy_eV": {"r²SCAN": 398.12, "RPBE": 398.11, "PBEsol": 398.16}, "shifts": [{"from": "free SiH3(NSi2H6)'s N bonded to 3 Si", "eV": {"r²SCAN": -0.66, "RPBE": -0.79, "PBEsol": -0.69}, "initial-state_part_in_r²SCAN_eV": 1.25, "final-state_part_in_r²SCAN_eV": -1.91}], "in_r²SCAN": {"bader_charge_without_and_with_the_hole_e": [-2.29, -1.74], "species'_gain_of_bader_electrons_with_the_hole": 0.46, "correction_for_the_hole's_images_already_included_eV": -0.09}}, {"line": "Mo 3d5/2", "atom": "Mo4", "which_is": "surface Mo bonded to H, O and 10 Mo", "atoms_like_it_with_itself": 2, "bond_lengths_ang": {"H": [2.06], "O": [2.08], "Mo": "2.60 to 3.22"}, "height_over_the_clean_face's_outermost_heavy_atom_ang": -1.1, "binding_energy_eV": {"r²SCAN": 228.02, "RPBE": 227.98, "PBEsol": 227.99}, "shifts": [{"from": "the substrate's own line", "eV": {"r²SCAN": 0.12, "RPBE": 0.09, "PBEsol": 0.09}, "initial-state_part_in_r²SCAN_eV": 0.26, "final-state_part_in_r²SCAN_eV": -0.14}], "in_r²SCAN": {"bader_charge_without_and_with_the_hole_e": [0.41, -0.03], "correction_for_the_hole's_images_already_included_eV": 0.0}}], "agreement_of_the_functionals": {"shifts_whose_sign_they_agree_on": 3, "shifts_whose_sign_they_disagree_on": 0, "other_shifts_within_0.1_eV_of_zero_in_one_or_more": 1, "their_mean_span": "0.11 eV, or 16% of the shifts' mean size"}, "clean_face's_top_atoms'_binding_energies_in_r²SCAN_eV": ["Mo bonded to 2 O and 10 Mo, 1.1 Å deep: 228.29", "Mo bonded to O and 10 Mo, 1.2 Å deep: 228.05", "Mo bonded to 14 Mo, 3.4 Å deep: 228.01"], "structure": {"about": "In Å, with z along the outward normal. The atoms with lines are numbered, and the rest of the species and the slab's nearest atoms follow.", "cell_ang": [[10.891, 0.0, 0.0], [-3.63, 10.268, 0.0], [0.0, 0.0, 22.0]], "atoms": ["Si1 0.00 0.00 0.00", "Si2 -1.59 -2.50 -0.62", "N3 -1.52 -0.78 -0.39", "Mo4 -1.57 -2.55 -3.95", "Si -2.92 0.13 -0.75", "H -4.12 -0.45 -0.08", "H -3.38 0.00 -2.23", "H -2.75 1.58 -0.50", "H -0.31 1.39 0.39", "H 0.59 -0.73 1.15", "H 1.00 0.01 -1.09", "H -2.18 -2.83 -2.00", "H -0.27 -3.12 -0.46", "H -2.62 -3.09 0.27", "Mo -2.46 0.05 -3.98", "O -0.05 -1.66 -2.83", "Mo -5.07 -0.05 -3.99", "Mo -4.16 -2.63 -3.99", "O -0.96 0.92 -2.81", "Mo -0.63 -5.07 -4.02", "Mo -2.35 -3.85 -6.22", "Mo -0.53 -1.28 -6.16", "O 0.79 -4.25 -2.84", "O -5.57 -1.68 -2.85", "Mo 1.31 -2.62 -3.97", "Mo 0.41 -0.05 -3.98", "O -4.66 -4.25 -2.84", "Mo -3.24 -1.29 -6.21", "O 1.69 -6.82 -2.84", "Mo -3.23 -5.19 -3.97", "Mo 0.28 -7.63 -4.05", "Mo 0.38 -3.85 -6.17", "O 4.42 0.89 -2.85", "Mo 2.99 0.07 -4.04"]}, "run_times": ["the ground state of a slab in VASP, in PBEsol and then RPBE and then r²SCAN (85 atoms): 2,859 s on 16 vCPUs (AMD EPYC).", "a core hole of a slab in VASP, in PBEsol and then RPBE and then r²SCAN, 4 runs (85 atoms): 3,877 to 4,806 s each on 16 vCPUs (AMD EPYC)."]}